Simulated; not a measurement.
{"formula": "CrIrI6", "space_group": "C2", "property": "refractive index and optical absorption", "method": {"name": "r²SCAN+U+rVV10 by independent particles, moved to HSE06's gap, without excitons, local fields, phonons or spin–orbit coupling", "program": "dft", "known_error": "We have no test on magnets, and in our tests on 54 other crystals with direct gaps over 1.2 eV, it missed the refractive index measured below the gap by 3% on average."}, "notes": ["Spin–orbit coupling, which is left out, narrows the band gap by an estimated 0.10 eV, and may move the onsets by as much.", "The onsets share the error of HSE06's gap. In our tests on 44 magnetic insulators of 3d metals, HSE06 missed the measured gap, mostly an edge of absorption, by 0.7 eV on average, and was usually too wide.", "Coordinates of k are in the reciprocal axes of the conventional cell.", "The remaining notes are on the crystal's structure and ground state.", "In our tests on five chlorides and bromides, the gap in r²SCAN with a U was up to 1.5 eV too narrow.", "r²SCAN+U+rVV10 can choose the wrong magnetic order, or give one to a crystal that really has none."], "caution": "Some of these results are doubtful; see the notes after them.", "values": {"refractive_index_at_long_wavelengths": 2.58, "electronic_permittivity": 6.68, "refractive_index_at_589_nm": 3.06, "refractive_index_at_589_nm_by_polarisation": {"at 29° from c": 2.69, "along b": 3.2, "at 11° from a": 3.26}, "birefringence_at_long_wavelengths": 0.17, "birefringence_at_589_nm": 0.575, "abbe_number": null, "onset_of_direct_absorption_at_1_per_μm_eV": 1.88, "onset_above_band_gap_eV": 0.14, "onset_of_direct_absorption_at_10_per_μm_eV": 2.23, "direct_absorption_at_589_nm_per_μm": 7.7, "efficiency_of_an_ideal_solar_cell_0.5_μm_thick_by_direct_absorption_percent": 23.0}, "structure": {"cell": {"a": 6.857, "b": 11.869, "c": 6.95, "beta": 108.1}, "sites": [["Cr", "2a", 0, 0, 0], ["Ir", "2a", 0, 0.3332, 0], ["I", "4c", 0.2209, 0.1698, 0.2351], ["I", "4c", 0.2438, 0.4892, 0.2324], ["I", "4c", 0.2467, 0.3408, 0.7681]], "relaxed_in": "r²SCAN+U+rVV10 (U = 1 eV on Cr)", "starting_structure": "a calculated one from the Open Quantum Materials Database"}, "ground_state": {"method": "r²SCAN+U+rVV10", "program": "dft", "energy_above_hull_meV_per_atom": 11, "magnetic_order": "ferromagnetic", "kind_of_order_is_decided_in_this_method": false}, "notes_on_the_results": {"notes": ["Every transition is moved up by 0.79 eV, which makes the least direct gap 1.85 eV, as in HSE06. The band gap in HSE06 is 1.74 eV, and without phonons nothing is absorbed between the two.", "The transition across r²SCAN+U+rVV10's least direct gap, at the zone-boundary point k = (0.5, 0.5, 0), is weak: its Kane energy 2|p|²/m is 0.12 eV, as a mean over polarisations. The first transition at that point whose mean Kane energy is 1 eV or more lies 1.80 eV higher.", "The polarisations' onsets lie close together: their spread, from where one reaches 1 per μm to where all do, is 0.07 eV.", "Up to 9 eV, the mean ε₂, smoothed by 0.1 eV, has 5 peaks, of which the lowest in energy and the most prominent are 2.2 at 2.2 eV, 6.9 at 3.1 eV, 6.9 at 3.7 eV and 4.6 at 6.0 eV.", "Light of 589 nm lies above the direct gap, so the index there is the real part of a complex one, which we haven't tested and which can change fast with the wavelength. The mean index rises by 0.0677 from 656 to 486 nm, for an Abbe number of 30.3, which doesn't count, since the crystal absorbs at or near those wavelengths.", "Sunlight (AM1.5G) offers 21.2 mA/cm² above the band gap of 1.74 eV, of which a film 500 nm thick on a mirror, with no reflection at its front, absorbs 17.4 by direct transitions. With only the radiative loss of a perfect absorber with that gap, a film's efficiency would be 23.0%.", "In a magnet one shift for all transitions is crude, and those within an ion's own shell, which colour many such crystals, are missing. Local fields would lower the index and the absorption most for light polarised perpendicular to its layers. In our tests on four layered semiconductors, that index less the one within the layers was 0.2 to 0.6 too high, so a large birefringence may be half the real one, and a small one many times too small or of the wrong sign. If p, d or f levels of Ir and I form a band edge, spin–orbit coupling mixes them, which can brighten a weak or forbidden transition, though not one that parity forbids.", "The remaining notes are on the crystal's structure and ground state.", "The magnetic order is undecided, since the lowest states are too close to rank with confidence.", "The gap depends on the order: in r²SCAN+U+rVV10 and on the same k-points, another state, with opposed spins and no net moment, has a gap that is 0.13 eV wider."]}, "run_times": {"this_property": ["HSE06 single point with band energies (8 atoms, 3×3×3 k-mesh, bands at 8 k-points, spin-polarised): 46 s on 16 vCPUs (Intel Xeon).", "r²SCAN+U+rVV10 single point with independent-particle optics (8 atoms, 288 k-points, 125 bands, k·p interpolation between the k-points, spin-polarised): 2.0 min on 16 vCPUs (Intel Xeon).", "r²SCAN+U+rVV10 single point with independent-particle optics (8 atoms, 288 k-points, 1 k-point for the optics, 24 empty bands, spin-polarised): 2.1 min on 16 vCPUs (Intel Xeon).", "Together these used 79 vCPU-minutes."]}}